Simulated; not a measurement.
{"formula": "Sr2Pd2Ga3", "space_group": "C2/m", "property": "orbital make-up of the electronic states", "method": {"name": "r²SCAN, with Löwdin's projections of the states", "program": "our DFT code", "known_error": "In our tests on 61 crystals, our DFT code and VASP agreed within 0.05 eV on a centre and 1 point on a share nine times in ten, but another choice of orbitals often changes a share by 10 to 60% of itself, and typically moves a centre by 0.1 eV, or by 0.3 for an early metal's d and 0.7 for a metal's p."}, "notes": ["Our DFT code projects the states on free atoms' orbitals, made orthogonal by Löwdin's method, and our own script averages over energy, so counts and shares are approximate.", "A shell's centre is the mean energy of the middle 80% of its filled states, over all its element's atoms, and its marks are the means around their 10% and 90% points. Its count includes its share of the bonds, so a formally empty shell has one too.", "Energies are from the Fermi level, and states are counted down to −12 eV, or −17 for Ga 4s and Ga 4p. A shell may have gaps between its marks, so its centre is a mean and needn't be a level. Weight in a distant band can pull a mark far out, and the centre too.", "Densities of states are of both spins, and are converged to about 5%, except beside narrow peaks and in dips. Those at the Fermi level are averaged over about 0.1 eV, so beside a steep edge they take in its tail.", "The rest of the states lies in shells that aren't named, such as most elements' outer s, or in no orbital, as between the atoms. Most metals' empty p shells aren't projected on, so their neighbours' counts and shares take in part of that weight.", "The empty d shell of Sr is projected on for the shares, and not for the counts.", "The d shell of Sr is wide enough to take in part of the neighbours' states, so its weight at the Fermi level can be too high."], "structure": {"cell": {"a": 11.204, "b": 4.154, "c": 7.668, "beta": 119.97}, "sites": [["Sr", "4i", 0.365, 0, 0.2409], ["Pd", "4i", 0.3738, 0, 0.7993], ["Ga", "2a", 0, 0, 0], ["Ga", "4i", 0.1559, 0, 0.4393]], "relaxed_in": "r²SCAN", "starting_structure": "a calculated one from the Alexandria database"}, "values": {"filled_shells": {"Pd 4d": {"electrons_per_atom": 9.4, "centre_eV": -3.42, "lower_mark_eV": -4.7, "upper_mark_eV": -2.3}, "Ga 4s": {"electrons_per_atom": 1.3, "centre_eV": -6.28, "lower_mark_eV": -8.7, "upper_mark_eV": -1.6}, "Ga 4p": {"electrons_per_atom": 2.4, "centre_eV": -2.6, "lower_mark_eV": -6.4, "upper_mark_eV": -0.4}}, "states_at_the_fermi_level_per_eV_per_atom": 0.39, "mean_states_per_eV_per_atom_in_ranges_from_the_fermi_level": {"−1.5 to 0 eV": 0.43, "−0.3 to 0 eV": 0.48, "0 to 0.3 eV": 0.37, "0 to 1.5 eV": 0.44}, "shares_at_the_fermi_level_percent": {"Ga 4p": 48, "Sr 4d": 26, "Pd 4d": 13, "Ga 4s": 4, "the rest": 9}, "states_at_the_fermi_level_per_eV_per_atom_of_its_element": {"Sr 4d": 0.36, "Pd 4d": 0.18, "Ga 4s": 0.037, "Ga 4p": 0.44}}, "ground_state": {"method": "r²SCAN", "program": "our DFT code", "energy_above_hull_meV_per_atom": 40, "magnetic_order": "none"}, "notes_on_the_results": {"notes": ["Within 1.5 eV of the Fermi level the density of states, per eV and atom and averaged over about 0.1 eV, is highest (0.59) at the upper end of that range. Within 1.5 eV of the Fermi level it is lowest (0.33) at −0.70 eV."]}, "run_times": {"this_property": ["Our DFT code, r²SCAN single point with density of states, 2 runs (7 atoms, 10×10×10 k-mesh, 18×18×18 k-mesh for the density of states): 50 to 63 s each on 16 vCPUs (AMD EPYC).", "Of these, the runs added for the analysis of the shells (methods run: r²SCAN) used 13 vCPU-minutes.", "Of these, the runs added for the analysis of the Fermi level (methods run: r²SCAN) used 17 vCPU-minutes.", "A calculation may also rest on runs that weren't added for it."]}}